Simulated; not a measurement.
{"step": "Al(CH3)2Cl* → Al(CH3)Cl* + CH3*", "covered_by": "Al*, 13 in the cell, or 14.3 a nm²", "face": "CoAl(110)", "about": "Part of a network of reactions for the thermal atomic layer deposition of CoAl on itself. The slab was cut from the crystal at rev-vdW-DF2's lattice (a = 2.839 Å), and is 6.2 Å thick, with its lowest 50% of atoms held and Al and Co outermost. It's the face that NiAl and RhAl have lowest in rev-vdW-DF2, and its surface energy is 5% above that of CoAl's own lowest, (210), at the middle of the film's range of chemical potentials. In rev-vdW-DF2's tests of this slab with Cl, CO and an adatom, a finer k-mesh than the energies' moved an energy of adsorption by up to 0.02 eV (0.8%), a wider cell (where the site was the same) by 0.006 eV (0.3%), and more held layers by 0.04 eV (1.9%), where the percentages are of those energies' mean size. The clean slab has no moment in rev-vdW-DF2, but r²SCAN+rVV10 has a magnetic state that is 41 meV an atom lower, which isn't used.", "method": "Plane-wave PAW DFT in our DFT code. rev-vdW-DF2 made the structures and vibrations, from starts that learned potentials proposed, and r²SCAN+rVV10, optB88-vdW and RPBE are single points on those structures. optB88-vdW is close kin to rev-vdW-DF2, so their agreement shows little. RPBE has no dispersion, so it binds large fragments too weakly, to the slab and to each other. A star marks what is adsorbed. Energies are electronic, with no zero-point energy unless they say so. PET-MAD ran with D3 dispersion. The slab is Al32Co32, with its lowest 32 atoms held, in a cell of 0.91 nm² by 25 Å, with a dipole correction. Its k-mesh is 2×2 shifted for structures and 3×3 shifted for energies, which are extrapolated from a Gaussian smearing of 0.2 eV. Each energy had a search for lower electronic states. rev-vdW-DF2's also tested for a magnet, and the other methods have spin only where it found one. In a bond or a structure the slab's atoms are marked (s) and the layer's (l), and z is from the slab's highest atom under the layer alone. Atoms count as bonded within 1.22 times the sum of their covalent radii plus 0.1 Å, and hollows of different stacking aren't told apart. Wavenumbers are with the slab held still, so by the reduced mass the stretch of a bond to one of its atoms is too low, by up to about half where that atom is much the lighter. The layer is held still too, so the stretch of a heavy atom's bond to one of its light atoms can be several times too low. The layer serves as the surface. Its atoms stay near their places in the lowest arrangement found in which all touch the slab, and none of the slab's moves by over about 1.8 Å. Each energy is taken against that layer alone. Whatever the equation names is added to the whole layer. Whether such a layer would form, or last at a process's temperature, isn't tested here. Each reactant and product is at its lowest found, in a cell of its own with the whole layer.", "the_layer_alone_in_rev-vdW-DF2": {"copies_by_their_bonds": {"Al to 2 Al and 2 Co": 8, "Al to 2 Al": 3, "no bond to the slab": 2}, "contacts_of_bonding_length_between_copies": {"Al–Al": 30}}, "search": "The learned potential PET-MAD began 18 scans and 40 guesses with the bonds half made, and refined the lowest. DFT tried 3 of its lowest paths, and a lower one may exist. Moves between sites are taken to be faster than the step.", "known_errors": ["Against 15 barriers of small molecules on Ru, Rh, Ir and NiAl, derived from measurements (three are those of functionals that match molecular beams, one of them RPBE), the mean absolute error was 0.41 eV (46% of the mean size) in rev-vdW-DF2, 0.50 (55%) in r²SCAN+rVV10, 0.35 (39%) in optB88-vdW and 0.16 (18%) in RPBE. On average rev-vdW-DF2 put the 7 from the gas 0.56 eV (77%) too low, the 5 splittings on the surface 0.29 eV (31%) too low and the 3 recombinations 0.28 eV (22%) too high. In rev-vdW-DF2, 29 differences between them of over 0.2 eV (0.87 on average) were 58% off, and 86% had the right sign. So rev-vdW-DF2 missed our pass mark (0.2 eV and 25%, with differences under 50% off and 85% right in sign). RPBE met it. Trends between faces are barely tested. No measured case had a halogen, a precursor or a large ligand, or was on Mo or a silicide.", "In all 26 whole reactions that were checked against tabulated enthalpies (of metal halides, carbonyls and RuO₄), all four methods put the way from the gaseous precursor to the film too far uphill, by a mean 1.6 to 1.9 eV a molecule (47% to 57% of the mean size). Their spread doesn't show this error, and how it's shared among the steps is unknown.", "That check is of clean faces. Among spectators only two values were checked, water's binding among O on Ru and CO's barrier to burning among O on Rh (with 0.44 of a layer, against the measured 0.5), and the mean absolute error was 0.18 eV (20% of the mean size) in rev-vdW-DF2, 0.33 (37%) in r²SCAN+rVV10, 0.18 (21%) in optB88-vdW and 0.27 (30%) in RPBE. These are too few for a pass.", "A lower arrangement may exist. A fragment that is no step's reactant has seldom had such a start.", "Of 161 random states and tops on covered faces, a search twice as long from another seed found one lower by over 0.1 eV for 29 (18%), by 1.12 eV at most, and only a higher one for 25. It found one for 1 of the 2 that had none.", "In 14 random cases with no spin in the narrower cells, VASP's r²SCAN+rVV10 gave the saddles' heights over their two ends within 0.008 eV of this program's on average (1.0% of their mean size), and 0.04 eV at worst."], "outcome": "The top is a saddle that was converged on DFT's forces, with a negative curvature along its mode. DFT relaxations from its two sides gave the structures before and after it. Those could stop at 0.05 eV/Å, so either may be a shelf and no true minimum.", "top_above_the_reactants_eV": {"covered": {"rev-vdW-DF2": 0.08, "r²SCAN+rVV10": 0.14, "optB88-vdW": 0.07, "RPBE": 0.03, "range": "0.11 eV, of values near zero (0.07 eV without RPBE)"}}, "top_above_the_free_molecule_eV": {"covered": {"rev-vdW-DF2": -1.56, "r²SCAN+rVV10": -1.64, "optB88-vdW": -1.62, "RPBE": -0.91, "range": "0.73 eV, 51% of their mean size (0.08 eV without RPBE)", "signs": "agree"}, "clean": {"r²SCAN+rVV10": -1.63, "optB88-vdW": -1.28, "RPBE": -0.2}}, "rise_of_the_top_from_the_clean_face_eV": {"r²SCAN+rVV10": -0.01, "optB88-vdW": -0.34, "RPBE": -0.71, "signs": "too near zero to tell"}, "rates": {"about": "By transition-state theory, at kT/h over the highest in free energy of the top and the two sides, with no tunnelling, diffusion or count of equivalent paths. Where two fragments meet, a constant is per site, and is to be multiplied by both coverages. The adsorbate's atoms vibrate harmonically on a rigid slab, with imaginary modes and those under 50 cm⁻¹ raised to that, which understates the entropy of what is loosely bound. They leave out the layer's own vibrations and the entropy of its arrangements. The products apart have no energy here, so no rise to them is counted.", "°C": [200, 300, 400], "forward": {"rev-vdW-DF2_zero_point_change_to_the_top_eV": -0.02, "rev-vdW-DF2_prefactor_over_the_top_at_300_°C_per_s": "1.7e+13", "log10_rate_constant_per_s": {"rev-vdW-DF2": [12.5, 12.7, 12.8], "r²SCAN+rVV10": [11.9, 12.1, 12.3], "optB88-vdW": [12.6, 12.8, 12.8], "RPBE": [13.0, 13.1, 13.1], "range": [1.1, 1.0, 0.8], "range_without_RPBE": [0.7, 0.7, 0.5]}}, "from_the_gas": {"about": "Of an ideal gas that is trapped at every collision, and then either leaves or takes this step, on 15 sites a nm².", "collisions_per_site_and_s_at_10_Pa": [8400.0, 7600.0, 7000.0], "log10_chance_per_collision": {"rev-vdW-DF2": [0.0, 0.0, 0.0], "r²SCAN+rVV10": [0.0, 0.0, 0.0], "optB88-vdW": [0.0, 0.0, 0.0], "RPBE": [0.0, 0.0, 0.0], "range": [0.0, 0.0, 0.0], "range_without_RPBE": [0.0, 0.0, 0.0]}}}, "in_rev-vdW-DF2": {"apart": {"Al(CH3)2Cl*": "Al to 3 Al; C to 1 Al; Cl to 1 Al", "CH3*": "C to 1 Al"}, "along_the_path": {"before": {"eV_against_the_top_on_the_structures_mesh": -0.08, "parting_Al1–C2_Å": 2.2, "bonded": "Al to 3 Al; C to 1 Al; Cl to 1 Al"}, "top": {"eV_against_the_top_on_the_structures_mesh": 0.0, "parting_Al1–C2_Å": 2.84, "bonded": "Al to 3 Al; C to 1 Al; Cl to 1 Al"}, "after": {"eV_against_the_top_on_the_structures_mesh": -0.08, "parting_Al1–C2_Å": 3.52, "bonded": "Al to 2 Al; C to 1 Al; Cl to 1 Al"}}, "at_the_top": {"bonds_to_the_slab_Å": {"Al1–Al(l)": [2.57, 2.86, 3.13], "C2–Al(l)": [2.02], "Cl10–Al(l)": [2.42]}, "own_bonds_Å": {"Al1–C6": 1.96, "Al1–Cl10": 2.33}, "bader_charge_e": -1.25, "bader_charges_e": {"Al1": 1.06, "C2": -0.75, "C6": -0.72, "Cl10": -0.88}, "work_function_eV": {"the_layer_alone": 4.09, "with_it": 4.15}, "wavenumbers_cm-1": "71i 61i 45 70 77 115 126 145 170 174 221 306 439 595 618 627 655 665 1169 1186 1380 1390 1394 1400 2923 2931 2992 3007 3008 3016"}}, "doubts": ["Some of these results are doubtful; see the notes after them."], "notes_on_the_results": {"doubts": ["On PET-MAD 16 of 112 starts of Al(CH3)2Cl* broke up, so it may split as it lands. Its state is only the lowest that stayed whole."]}, "run_times": ["a search for a fragment's layers with the learned potential PET-MAD (84 atoms): 1,540 s on 16 vCPUs (AMD EPYC).", "anneals by molecular dynamics, and relaxations with a learned potential, and not DFT (77 atoms): 107 s on one shared H100.", "relaxations with a learned potential, and not DFT (77 atoms): 1 s on one shared H100.", "rev-vdW-DF2 relaxation of a slab in our DFT code, 5 runs (77 atoms): 33 to 51 s each on 16 vCPUs (AMD EPYC).", "rev-vdW-DF2 single point on a slab in our DFT code, with a search for lower electronic states, 4 runs (77 to 87 atoms): 25 to 481 s each on 16 vCPUs (AMD EPYC).", "a search for a fragment's poses with the learned potential PET-MAD (87 atoms): 911 s on 16 vCPUs (AMD EPYC).", "a search for a step's saddles with the learned potential PET-MAD (87 atoms): 904 s on 16 vCPUs (AMD EPYC).", "rev-vdW-DF2 search for a saddle and its ends in our DFT code, with the learned potential PET-MAD choosing the steps (87 atoms): 522 s on 16 vCPUs (AMD EPYC).", "r²SCAN+rVV10 single point on a slab in our DFT code, with a search for lower electronic states, 2 runs (77 to 87 atoms): 115 to 157 s each on 16 vCPUs (AMD EPYC, Intel Xeon).", "optB88-vdW single point on a slab in our DFT code, with a search for lower electronic states, 2 runs (77 to 87 atoms): 29 to 75 s each on 16 vCPUs (AMD EPYC, Intel Xeon).", "RPBE single point on a slab in our DFT code, with a search for lower electronic states, 2 runs (77 to 87 atoms): 24 to 29 s each on 16 vCPUs (AMD EPYC).", "rev-vdW-DF2 force constants of an adsorbate by finite differences in our DFT code, 2 runs (87 atoms): 446 to 664 s each on 16 vCPUs (Intel Xeon)."]}